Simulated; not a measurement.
{"formula": "B2O3", "space_group": "P3_121", "property": "elastic stiffness", "method": {"name": "r²SCAN, from the stresses under strains of about 1% with the atoms relaxed, at 0 K", "program": "dft", "known_error": "In our tests of r²SCAN on semiconductors and insulators without moments, the bulk modulus was typically 6% from the measured one (167 crystals), and the shear modulus 4%, mostly too high (57)."}, "notes": ["The constants are the independent ones, in Voigt's notation, with x along a and y in the plane of a and b.", "The first three moduli are a polycrystal's, as Hill's means of Reuss's and Voigt's bounds, and they give the sound speeds and the Debye temperature. The hydrostatic bulk modulus is a single crystal's, in the limit of zero pressure. The minimum conductivity is Cahill's estimate of what vibrations alone would carry in the same solid fully disordered, at high temperature, and isn't the crystal's.", "An elastically stable crystal can still have unstable vibrations.", "The remaining notes are on the crystal's structure and ground state.", "The gap in r²SCAN is typically 20 to 30% too narrow, by our tests."], "caution": "Some of these results are doubtful; see the notes after them.", "values": {"bulk_modulus_GPa": 51.6, "shear_modulus_GPa": 50.5, "young_modulus_GPa": 114, "poisson_ratio": 0.13, "elastically_stable": true, "elastic_constants_GPa": {"C11": 173, "C12": 45.8, "C13": 11.0, "C33": 59.0, "C44": 47.7, "C14": -13.8}, "density_g_per_cm3": 2.53, "hydrostatic_bulk_modulus_GPa": 43.3, "bulk_modulus_bounds_GPa": [43.3, 60.0], "shear_modulus_bounds_GPa": [46.8, 54.2], "universal_anisotropy_index": 1.2, "bulk_over_shear_modulus": 1.02, "young_moduli_along_x_y_z_GPa": [153, 153, 57.9], "linear_compressibilities_along_x_y_z_per_TPa": [3.79, 3.79, 15.5], "longitudinal_sound_speed_km_per_s": 6.86, "transverse_sound_speed_km_per_s": 4.47, "mean_sound_speed_km_per_s": 4.9, "debye_temperature_K": 698, "minimum_lattice_thermal_conductivity_W_per_m_K": 2.0}, "measured": ["Measured on B2O3 (amorphous): Debye temperature 259 K (from elastic constants, sound velocities).", "Measured on B2O3 (amorphous): Debye temperature 271 K (from elastic constants, low-temperature limit).", "Measured on B2O3 (amorphous): Poisson's ratio 0.26 (293 K).", "Measured on B2O3 (amorphous): Poisson's ratio 0.273 (glass).", "Measured on B2O3 (amorphous): Poisson's ratio 0.29 (298 K).", "Measured on B2O3 (amorphous): Young's modulus 17 GPa.", "Measured on B2O3 (amorphous, glass): Young's modulus 17.4 GPa (ultrasonic).", "Measured on B2O3 (Cmc21): bulk modulus 169 GPa (powder, synchrotron X-ray diffraction in a diamond anvil cell).", "Measured on B2O3 (amorphous, glass): bulk modulus 14.2 GPa (ultrasonic).", "Measured: density 2.56 g/cm³ (B2O3-I (hexagonal)).", "Measured on B2O3 (amorphous, glass): longitudinal speed of sound 3.6 km/s (ultrasonic).", "Measured on B2O3 (amorphous): longitudinal speed of sound 3.47 km/s (290 K).", "Measured on B2O3 (amorphous): shear modulus 6.4 GPa (solid-like (unrelaxed) modulus of the glass).", "Measured on B2O3 (amorphous, glass): shear modulus 6.55 GPa (298 K).", "Measured on B2O3 (amorphous): shear modulus 6.8 GPa (glass, listed for glass transition range).", "Measured on B2O3 (amorphous, glass): transverse speed of sound 1.933 km/s (ultrasonic)."], "structure": {"cell": {"a": 4.344, "c": 8.388}, "sites": [["B", "6c", 0.1675, 0.3973, 0.8914], ["O", "3a", 0.8403, 0, "1/3"], ["O", "6c", 0.1441, 0.5458, 0.4621]], "relaxed_in": "r²SCAN", "starting_structure": "a measured one from the Crystallography Open Database"}, "ground_state": {"method": "r²SCAN", "program": "dft", "energy_above_hull_meV_per_atom": 0, "magnetic_order": "none"}, "notes_on_the_results": {"notes": ["The crystal is so anisotropic that its polycrystal's bulk modulus, and what follows from that, is only a rough guide."]}, "run_times": {"this_property": ["r²SCAN relaxation in a fixed cell for the elastic constants, 5 runs (15 atoms, 196 k-points): from 5 s (3 steps) to 15 s (5 steps) on 16 vCPUs (AMD EPYC), summing to 61 s."]}}